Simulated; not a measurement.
{"formula": "Sr4Al6MoO16", "space_group": "I-4m2", "property": "dielectric response", "method": {"name": "r²SCAN perturbation theory, at 0 K", "program": "dft", "known_error": "In our tests against measurements, in r²SCAN, electronic permittivities under 5, in transition metals' compounds, were typically 10% off (4 crystals)."}, "notes": ["The indices and the reflectance, at normal incidence, hold well below the gap and above the vibrations, and the polarisability is by Clausius and Mossotti's relation. A single permittivity is a mean over directions, and the single index and the reflectance follow from the mean electronic permittivity. The principal indices are listed lowest first, and the birefringence is their spread.", "Tensors have x along a and y in the plane of a and b, and a Born tensor is that of the atom at its site's listed position, with a row for each direction of the field. An element's sites are numbered in the structure's order.", "The listed frequencies are harmonic, at Γ and transverse, with each degenerate set given once, and a negative one is imaginary. Stability away from Γ wasn't calculated.", "The remaining notes are on the crystal's structure and ground state.", "In a wide-gap oxide of Ti, V, Nb, Ta, Mo or W, the gap in r²SCAN is typically 0 to 15% below the measured edge of absorption, by our tests."], "caution": "Some of these results are doubtful; see the notes after them.", "structure": {"cell": {"a": 9.409, "c": 9.595}, "sites": [["Sr", "8g", 0.2416, 0.2416, 0], ["Al", "2a", 0, 0, 0], ["Al", "2b", 0, 0, 0.5], ["Al", "8i", 0.2481, 0, 0.254], ["Mo", "2c", 0, 0.5, 0.25], ["O", "8h", 0.3388, 0.8388, 0.25], ["O", "8i", 0.1536, 0, 0.0988], ["O", "8i", 0.1641, 0, 0.4155], ["O", "8i", 0.347, 0, 0.858]], "relaxed_in": "r²SCAN", "starting_structure": "a calculated one from the Materials Project"}, "values": {"static_permittivity": null, "electronic_permittivity": 2.65, "ionic_permittivity": null, "refractive_index": 1.63, "principal_refractive_indices": [1.625, 1.625, 1.632], "birefringence": 0.007, "reflectance_below_the_gap": 0.057, "electronic_polarisability_Å3_per_formula_unit": 35.9, "static_permittivity_tensor": null, "electronic_permittivity_tensor": [[2.64, 0, 0], [0, 2.64, 0], [0, 0, 2.66]], "born_charges_e": [{"site": "Sr", "mean": 2.47, "tensor": [[2.46, 0.04, 0.11], [0.04, 2.46, -0.11], [0.05, -0.05, 2.47]]}, {"site": "Al1", "mean": 2.64, "tensor": [[2.77, 0, 0], [0, 2.77, 0], [0, 0, 2.4]]}, {"site": "Al2", "mean": 2.43, "tensor": [[2.59, 0, 0], [0, 2.59, 0], [0, 0, 2.11]]}, {"site": "Al3", "mean": 2.47, "tensor": [[2.16, 0, -0.06], [0, 2.61, 0], [0.01, 0, 2.64]]}, {"site": "Mo", "mean": 3.41, "tensor": [[3.34, 0, 0], [0, 3.34, 0], [0, 0, 3.55]]}, {"site": "O1", "mean": -1.82, "tensor": [[-1.85, 0.48, 0.03], [0.48, -1.85, -0.03], [-0.01, 0.01, -1.76]]}, {"site": "O2", "mean": -1.92, "tensor": [[-1.92, 0, -0.43], [0, -1.85, 0], [-0.43, 0, -1.98]]}, {"site": "O3", "mean": -1.81, "tensor": [[-1.85, 0, 0.51], [0, -1.72, 0], [0.49, 0, -1.86]]}, {"site": "O4", "mean": -1.5, "tensor": [[-2.07, 0, 1.14], [0, -0.92, 0], [1.11, 0, -1.52]]}], "infrared_active_frequencies_cm-1": [51, 73, 75, 86, 90, 127, 144, 155, 156, 173, 186, 231, 298, 302, 325, 326, 374, 378, 379, 387, 408, 483, 511, 608, 620, 678, 826, 836, 845, 890, 903, 933, 955, 978], "permittivity_that_each_adds": null, "other_optical_frequencies_cm-1": [-43, 63, 113, 124, 130, 135, 151, 163, 243, 307, 307, 339, 342, 375, 381, 384, 405, 479, 515, 676, 898, 926, 945, 984], "highest_polar_longitudinal_frequency_cm-1": 986}, "ground_state": {"method": "r²SCAN", "program": "dft", "energy_above_hull_meV_per_atom": 9, "magnetic_order": "none"}, "notes_on_the_results": {"notes": ["The static permittivity is too unsure to count as a result. A vibration at Γ is imaginary, at 43i cm⁻¹, so in r²SCAN the crystal would distort, unless zero-point motion or heat holds it. The ions' response holds only at a minimum. Moving the atoms along the vibration at 43i cm⁻¹ would lower the space group to I-4. As calculated, the static permittivity would be 11.0 in the plane of a and b and 8.61 along c, with a mean of 10.2.", "The lowest optical vibration's kinetic energy is 53% O and 47% Sr, and the highest one's 81% O and 19% Al.", "By site, the lowest vibration's kinetic energy is 49% O4 and 47% Sr."]}, "run_times": {"this_property": ["r²SCAN DFPT Γ-point phonons, permittivity and Born charges with their ground state (27 atoms, 3×3×3 k-mesh, further k-points of its own for the field's response): 11 min on 4 vCPUs (AMD EPYC 7R32)."]}}